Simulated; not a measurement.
{"formula": "TlMnNbTe3", "space_group": "P2_1/m", "property": "band gap", "method": {"name": "HSE06, without phonons or spin–orbit coupling", "program": "dft", "known_error": "In our tests HSE06 left no gap in two magnets that are measured to have one of about 1 eV or more."}, "notes": ["The calculation keeps the crystal's symmetry, so it could miss a gap that needs orbitals or charges to order, or atoms to pair.", "Spin–orbit coupling, which is left out, can open a gap in a partly filled 4d or 5d shell.", "The remaining notes are on the crystal's structure and ground state.", "r²SCAN+rVV10 can give a metal moments that are too large, or that the real one lacks, and can choose the wrong order."], "values": {"band_gap_eV": 0.0}, "structure": {"cell": {"a": 8.512, "b": 3.952, "c": 10.886, "beta": 113.03}, "sites": [["Tl", "2e", -0.0054, 0.25, 0.2081], ["Mn", "2e", 0.4602, 0.25, 0.8787], ["Nb", "2e", 0.5397, 0.25, 0.3299], ["Te", "2e", 0.2081, 0.25, 0.6392], ["Te", "2e", 0.3056, 0.25, 0.0558], ["Te", "2e", 0.6754, 0.25, 0.6199]], "relaxed_in": "r²SCAN+rVV10", "starting_structure": "a calculated one from the Open Quantum Materials Database"}, "ground_state": {"method": "r²SCAN+rVV10", "program": "dft", "energy_above_hull_meV_per_atom": 43, "band_gap_eV": 0.0, "band_gap_with_spin_orbit_eV": 0.0, "magnetic_order": "antiferromagnetic"}, "notes_on_the_results": {"notes": ["The valence and conduction bands overlap, by at least 0.14 eV."]}, "run_times": {"this_property": ["HSE06 single point with band energies, 2 runs (24 atoms, 24 k-points, bands at 7 k-points, spin-polarised): 2.2 to 3.7 min each on 32 vCPUs (Intel Xeon).", "PBEsol+U single point, 6 runs (24 atoms, 6 k-points, spin-polarised): 21 to 36 s each on 4 vCPUs (Intel Xeon), summing to 2.9 min.", "PBEsol+U search for the lowest filling of the orbitals (24 atoms, 6 k-points, spin-polarised, light settings): 5.4 min on 4 vCPUs (Intel Xeon).", "Together these used 3.7 vCPU-hours."]}}